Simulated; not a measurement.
{"formula": "La5Zn2Sn", "space_group": "I4/mcm", "property": "Bader charges", "method": {"name": "r²SCAN, with Bader's analysis of the density", "program": "our DFT code", "known_error": "In our tests on over 100 crystals, our DFT code's and VASP's mean charges of an element differed by 0.01 e in the median, and by about 0.3 e at most, in perchlorates, where our DFT code's match a calculation with all the electrons."}, "notes": ["Sites are numbered by element in the order of the structure's list, and are given only where an element's atoms differ by 0.05 e or more.", "A Bader charge is not an oxidation state: in a salt it's usually smaller, and in an alloy it also counts how the atoms share the space.", "Our own script averages the atoms' charges, and gives any maximum of the density on a bond between two like atoms of a non-metal or metalloid to those atoms.", "Electrons between the atoms, as in an electride, count as an atom's unless the density has a maximum there.", "The values leave out spin–orbit coupling.", "The remaining notes are on the crystal's structure and ground state.", "r²SCAN can give a metal moments that are too large, or that the real one lacks, and can choose the wrong order."], "caution": "The crystal's structure or ground state is in some doubt; see the notes after the results.", "values": {"mean_charges_e": {"La": 0.96, "Zn": -1.43, "Sn": -1.95}, "charges_of_unlike_sites_e": {"La1": 1.09, "La2": 0.93}, "mean_basin_volumes_Å3": {"La": 28.9, "Zn": 30.0, "Sn": 43.3}}, "structure": {"cell": {"a": 8.633, "c": 13.302}, "sites": [["La", "4c", 0, 0, 0], ["La", "16l", 0.1572, 0.6572, 0.3547], ["Zn", "8h", 0.1377, 0.6377, 0], ["Sn", "4a", 0, 0, 0.25]], "relaxed_in": "r²SCAN", "starting_structure": "a measured one from the Crystallography Open Database"}, "ground_state": {"method": "r²SCAN", "program": "our DFT code", "energy_above_hull_meV_per_atom": 11, "magnetic_order": "ferromagnetic"}, "notes_on_the_results": {"notes": ["The remaining notes are on the crystal's structure and ground state.", "Its cell's c ends 7% shorter than in the measured structure from which it began, which is beyond the usual error.", "Spin–orbit coupling takes the ground state's density of states at the Fermi level from 0.73 to 0.34 per eV per atom. So large a change may come from a sharp peak, and is then unreliable."]}, "run_times": {"this_property": ["Our DFT code, r²SCAN single point with Bader charges, 2 runs (16 atoms, 200 k-points, spin-polarised): 39 to 65 s each on 16 vCPUs (AMD EPYC)."]}}